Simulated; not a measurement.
{"what": "the Mg 2p and O 1s XPS lines at a defect", "defect": "Mg in place of In", "passivant": "H", "place": "3.8 Å into the bixbyite In₂O₃ from interface 1, bixbyite In₂O₃(001) under amorphous Al₂O₃", "stack": "amorphous Al₂O₃ on bixbyite In₂O₃(001)", "model": "The clean cell has 230 atoms and is 10.2 × 10.2 Å in the plane. It repeats 15 Å of bixbyite In₂O₃ and 12 Å of amorphous Al₂O₃, with no vacuum. The periodic stack has 15 Å of bixbyite In₂O₃(001), at its own lattice, and 12 Å of amorphous Al₂O₃, with two abrupt interfaces and no hydrogen. The glass was melted and quenched between the crystal's faces, with springs to keep the crystal whole, on the learned potential NEP89, and then annealed on the learned potential PET-MAD, while a restraint kept the layers from polarising along the normal. This one was chosen from 8 that r²SCAN relaxed, by their energies, gaps, built-in fields and odd coordinations. r²SCAN aged it by keeping whichever of 140 local disturbances lowered it, and relaxed its atoms and its period. It is one model of many possible local structures. The disorder of so small a cell leaves a built-in field of about 0.5 V/nm in the film, in HSE06, which shifts its levels with depth.", "method": "XPS binding energies by ΔSCF in VASP 6.6.1, with plane waves to 420 eV and PAW potentials, in the screened hybrid HSE06, the meta-GGA r²SCAN and the GGA PBEsol, each self-consistent. A binding energy is the total energy with one core electron taken from one atom, less the ground state's, with the atoms held. The valence electrons relax about the hole. The hole is spherical and has no spin, and the other core electrons are frozen, so there are no multiplets, spin–orbit splittings, satellites or widths. The structures were relaxed beforehand in our DFT code's HSE06. The runs have the one k-point (¼, ¼, ¼). The electron leaves the cell, and the hole's periodic images are removed by this study's own solution of Komsa and Pasquarello's model, with the layers' calculated optical permittivities. That leaves a lone hole at its nearest interface, with the thick layer on each side going on for ever, and with any layer of under 8.5 Å between them as it is. No layer has free carriers. The defect has the lowest form that a search found near its site, from starts that were built by rule or proposed by learned potentials. It's named as it was built, and its bonds show what it became. Only a few of the added and near atoms have a hole. Most near ones were picked for a bond to an added atom or for the largest change of their potential in our DFT code, so they aren't typical. Each charge has the spin that a search for lower electronic states found in our DFT code, and keeps it with the hole. Of the charges that stayed at the defect, those given are up to three that HSE06 has lowest as the Fermi level crosses the upper half of the gap of bixbyite In₂O₃, with the one at its top, and the neutral one of a bare O vacancy. None under −4 was tried, and those over +4 only for some impurities and added protons. The defect's own images are removed by that model too, with static permittivities, and its cell is lined up with the clean stack at the far atoms. The PAW files are Al_GW, H, In_d, Mg_GW and O. VASP's warning from BRMIX comes once, as a charged cell's run starts from neutral atoms' densities, and is harmless there. Where mixing didn't settle, a run went on by direct minimisation, and any error from FEXCP is that first try's.", "known_errors": "Against measurements, this study's HSE06 values (r²SCAN's at metals) were off on average by 0.32 eV (28.4%) in 55 shifts of atoms at interfaces or defects (with the right sign in 50 of the 51 of 0.3 eV or more), 0.33 eV (12.1%) in 16 shifts between layers (with the right sign in 16 of the 16 of 0.3 eV or more) and 0.42 eV (42% of a typical shift of 1 eV) in 38 lines counted from another element's or from a metal's Fermi level. Our marks are 25% with nine right signs in ten for each of the first two groups, and 0.5 eV for the third. By those, the first misses. Without GeO₂'s values, whose miss led us to change Ge's PAW file, the first group was 0.29 eV (26.6%) off, and the first misses. 49 more measured values have no calculated one. A measured peak's assignment to a bonding is itself often inferred, and some were measured on another shell, as Ga's and Ge's 3d. Of the shifts in the first two groups, O's 12 were 0.50 eV (32.1%) off. As a test of the frozen core, HSE06's shifts between gas molecules were set against all-electron ΔSCF in PySCF: Mg 2p was, in one shift, 0.18 eV (11%) too large; O 1s was, on average over 15 shifts, 0.02 eV (1%) off. In r²SCAN, a cell of twice the area moved six shifts in three clean stacks by up to 0.04 eV (4% of a shift of 1 eV), and a 4 × 4 mesh of k-points by up to 0.01. A shift between two layers includes this model's interface dipole. Its error can only be judged from the band offsets, which have the functional's own error too. Over this study's defects the size checks average 0.02, 0.03 and 0.07 eV at charges 0, ±1 and ±2 (about 9, 3 and 6% of the initial-state changes), though far-reaching forms have none. At ±3 and ±4, where few have one, the correction for the defect's images averages 0.4 eV (25%). No higher charge has one, so those are the least sure. ", "conventions": "A shift is positive where the binding energy is higher, and counts from a layer's mean line in the clean stack: O 1s from that of the bixbyite In₂O₃. A mean line is that of the layer's regular inner atoms, with their mean initial state and the mean screening of up to three of them. A shift's initial-state part is that of the core's Kohn–Sham level in the ground state, and its final-state part is the rest, which comes from how the hole is screened. Each binding energy is calculated as a difference from the same line in a gas, and put on an absolute scale by the measured Mg 2p at 57.64 eV in Mg (as given in de Jesus Oliveira Araújo, J. Mol. Model., 32, 408, 2026) and O 1s at 539.9 eV in H₂O (as given in Huang, J. Chem. Theory Comput., 20, 7990, 2024). A shift uses no measured value. The valence edge of bixbyite In₂O₃ is its bulk's, at the layer's middle in the clean stack, in each functional's own bands, and a crystal's includes spin–orbit coupling. Its distance from this cell's last filled level is our DFT code's, with r²SCAN's for PBEsol. A measurement from the Fermi level is higher by that level's height over the edge. An IAO charge is an atom's charge in our DFT code's intrinsic atomic orbitals, in HSE06, without the hole. Atoms keep their numbers in the clean stack. A depth counts from the plane that divides two layers, which an interface's own atoms can lie on either side of. Interface 1 is bixbyite In₂O₃(001) under amorphous Al₂O₃. Interface 2 is bixbyite In₂O₃(001) over amorphous Al₂O₃. Added atoms follow the last. A change is an atom's binding energy with the defect, less its own in the clean stack. Places in Å count from the defect's centre, with z across the layers.", "mean_lines_of_the_clean_stack": [{"line": "O 1s", "layer": "bixbyite In₂O₃", "inner_atoms": 36, "of_which_a_hole_counts_in_the_mean": 3, "shift_eV": "the zero", "O 1s binding energy from the valence edge of bixbyite In₂O₃, eV": {"HSE06": 527.18, "r²SCAN": 527.84, "PBEsol": 528.2}, "standard_deviation_of_their_initial_state_shifts_in_PBEsol_eV": 0.05, "slope_of_the_layer's_initial_state_shifts_along_z_in_PBEsol_eV_per_nm": -0.09, "part of the line that is screening by the other layers, in the continuum model, eV": 0.02}, {"line": "O 1s", "layer": "amorphous Al₂O₃", "inner_atoms": 31, "of_which_a_hole_counts_in_the_mean": 3, "shift_eV": {"HSE06": 1.03, "r²SCAN": 1.11, "PBEsol": 1.05}, "O 1s binding energy from the valence edge of bixbyite In₂O₃, eV": {"HSE06": 528.22, "r²SCAN": 528.95, "PBEsol": 529.25}, "standard_deviation_of_their_initial_state_shifts_in_PBEsol_eV": 0.43, "slope_of_the_layer's_initial_state_shifts_along_z_in_PBEsol_eV_per_nm": -0.27, "part of the line that is screening by the other layers, in the continuum model, eV": -0.06}], "the_same_atoms_in_the_clean_stack": [{"atom": "O82", "place": "4.7 Å into the bixbyite In₂O₃ from interface 1", "bonds_angstrom": {"In38": 2.141, "In28": 2.201, "In36": 2.214, "In31": 2.226}, "iao_charge": -0.82, "O 1s shift, eV": {"HSE06": -0.02, "r²SCAN": -0.02, "PBEsol": -0.02}, "parts_of_PBEsol's_shift_eV": {"initial_state": -0.02, "final_state": 0.0}}, {"atom": "O98", "place": "2.4 Å into the bixbyite In₂O₃ from interface 1", "bonds_angstrom": {"In47": 2.114, "In38": 2.175, "In33": 2.18, "In43": 2.262}, "iao_charge": -0.82, "O 1s shift, eV": {"HSE06": 0.02, "r²SCAN": 0.03, "PBEsol": 0.04}, "parts_of_PBEsol's_shift_eV": {"initial_state": -0.04, "final_state": 0.08}}], "with_the_defect": [{"charge": "0", "net_spin_moment_mu_B": 0, "place": "3.8 Å into the bixbyite In₂O₃ from interface 1", "new_bonds_angstrom": {"O67–Mg231": 2.12, "O69–Mg231": 2.11, "O82–H232": 0.99, "O87–Mg231": 2.22, "O98–Mg231": 2.1, "O103–Mg231": 2.1, "Mg231–H232": 2.14}, "broken_bonds_angstrom": {"In31–O82": 2.57}, "atoms_with_a_hole": [{"atom": "Mg231", "which": "added", "place": "3.7 Å into the bixbyite In₂O₃ from interface 1", "bonds_angstrom": {"O98": 2.096, "O103": 2.102, "O69": 2.113, "O67": 2.118, "H232": 2.136, "O87": 2.222}, "iao_charge": 1.67, "Mg 2p binding energy from the valence edge of bixbyite In₂O₃, eV": {"HSE06": 47.16, "r²SCAN": 47.75, "PBEsol": 47.69}}, {"atom": "O82", "which": "bonded to the added H", "place": "4.5 Å into the bixbyite In₂O₃ from interface 1", "bonds_angstrom": {"H232": 0.986, "In28": 2.256, "In36": 2.303}, "bond_angles_degrees": [98, 99, 102], "iao_charge": -0.84, "O 1s shift, eV": {"HSE06": 1.51, "r²SCAN": 1.53, "PBEsol": 1.34}, "parts_of_PBEsol's_shift_eV": {"initial_state": 0.56, "final_state": 0.78}, "change_eV": {"HSE06": 1.54, "r²SCAN": 1.55, "PBEsol": 1.36}, "parts_of_PBEsol's_change_eV": {"initial_state": 0.57, "final_state": 0.79}}, {"atom": "O98", "which": "bonded to the added Mg", "place": "2.4 Å into the bixbyite In₂O₃ from interface 1", "bonds_angstrom": {"Mg231": 2.096, "In47": 2.098, "In33": 2.153, "In43": 2.235}, "iao_charge": -0.94, "O 1s shift, eV": {"HSE06": -0.28, "r²SCAN": -0.25, "PBEsol": -0.23}, "parts_of_PBEsol's_shift_eV": {"initial_state": -0.45, "final_state": 0.22}, "change_eV": {"HSE06": -0.3, "r²SCAN": -0.28, "PBEsol": -0.27}, "parts_of_PBEsol's_change_eV": {"initial_state": -0.41, "final_state": 0.14}}], "near_atoms_angstrom": {"H232": [-0.11, 1.06, -0.1], "Mg231": [0.12, -1.06, 0.1], "O82": [-0.81, 0.82, -0.76], "O87": [1.11, 0.7, 1.03], "O98": [-1.45, -1.61, 1.39], "O69": [1.64, -1.61, -1.25], "O67": [-1.11, -1.99, -1.36], "O103": [1.29, -2.1, 1.5], "In46": [0.34, 1.99, 2.55], "In28": [-0.24, 2.11, -2.52], "In36": [-2.54, 2.12, 0.05], "In39": [2.63, 2.09, 0.07], "O101": [-1.13, 3.04, 1.38], "O66": [1.27, 3.03, -1.35], "In33": [-2.43, -2.99, 0.06], "In30": [0.43, -2.99, -2.45], "In37": [2.61, -3.04, 0.1], "In43": [-0.23, -2.98, 2.66], "O72": [-1.5, 3.48, -1.32]}, "PBEsol's initial-state changes of the near atoms' lines, with no hole, eV": {"O82 1s": 0.57, "O87 1s": -0.22, "O98 1s": -0.41, "O69 1s": -0.4, "O67 1s": -0.2, "O103 1s": -0.35, "In46 3d": -0.03, "In28 3d": 0.1, "In36 3d": 0.13, "In39 3d": 0.02, "O101 1s": 0.0, "O66 1s": 0.04, "In33 3d": -0.06, "In30 3d": -0.06, "In37 3d": -0.13, "In43 3d": -0.13, "O72 1s": 0.05}}], "agreement_of_the_functionals_on_the_changes": {"margin": 0.1, "all methods": {"on_each_atom's_sign": {"agree": 2, "disagree": 0}, "on_each_pair's_order": {"agree": 1, "disagree": 0}}, "r²SCAN against HSE06": {"on_each_atom's_sign": {"agree": 2, "disagree": 0}, "on_each_pair's_order": {"agree": 1, "disagree": 0}, "mean_difference": 0.015, "mean_absolute_difference_as_percent_of_the_mean_size": 1.6, "mean_absolute_difference_in_changes_between_atoms_as_percent_of_their_mean_size": 0.5}, "PBEsol against HSE06": {"on_each_atom's_sign": {"agree": 2, "disagree": 0}, "on_each_pair's_order": {"agree": 1, "disagree": 0}, "mean_difference": -0.075, "mean_absolute_difference_as_percent_of_the_mean_size": 11.4, "mean_absolute_difference_in_changes_between_atoms_as_percent_of_their_mean_size": 11.4}}, "median minutes for one hole on 32 CPUs, with each functional starting from the last one's orbitals": {"PBEsol": 2.8, "r²SCAN": 4.1, "HSE06": 18.6}, "run_times": ["single points of the ground state in VASP, in PBEsol, then r²SCAN, then HSE06, 2 runs (230 to 231 atoms): 2,090 to 2,770 s each on 32 vCPUs (AMD EPYC).", "single points with a core hole in VASP, in PBEsol, then r²SCAN, then HSE06, 11 runs (230 to 231 atoms): 1,158 to 2,596 s each on 32 vCPUs (AMD EPYC, Intel Xeon)."]}